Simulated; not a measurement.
{"formula": "ZrOF2", "space_group": "Pnna", "property": "elastic stiffness", "method": {"name": "r²SCAN, from the stresses under strains of about 1% with the atoms relaxed, at 0 K", "program": "dft", "known_error": "In our tests of r²SCAN on semiconductors and insulators without moments, the bulk modulus was typically 6% from the measured one (167 crystals), and the shear modulus 4%, mostly too high (57)."}, "notes": ["The constants are the independent ones, in Voigt's notation, with x along a and y in the plane of a and b.", "The first three moduli are a polycrystal's, as Hill's means of Reuss's and Voigt's bounds, and they give the sound speeds and the Debye temperature. The hydrostatic bulk modulus is a single crystal's, in the limit of zero pressure. The minimum conductivity is Cahill's estimate of what vibrations alone would carry in the same solid fully disordered, at high temperature, and isn't the crystal's.", "An elastically stable crystal can still have unstable vibrations.", "The remaining notes are on the crystal's structure and ground state.", "The gap of a halide in r²SCAN is typically 25 to 35% too narrow, by our tests."], "caution": "Some of these results are doubtful; see the notes after them.", "values": {"bulk_modulus_GPa": 30.8, "shear_modulus_GPa": 10.7, "young_modulus_GPa": 28.7, "poisson_ratio": 0.34, "elastically_stable": true, "elastic_constants_GPa": {"C11": 47.4, "C12": 12.1, "C13": 41.1, "C22": 38.1, "C23": 31.5, "C33": 76.4, "C44": 9.9, "C55": 17.3, "C66": 6.3}, "density_g_per_cm3": 3.36, "hydrostatic_bulk_modulus_GPa": 24.7, "bulk_modulus_bounds_GPa": [24.7, 36.8], "shear_modulus_bounds_GPa": [9.5, 11.8], "universal_anisotropy_index": 1.7, "bulk_over_shear_modulus": 2.89, "young_moduli_along_x_y_z_GPa": [24.4, 24.2, 28.2], "linear_compressibilities_along_x_y_z_per_TPa": [23.6, 28.0, -11.2], "longitudinal_sound_speed_km_per_s": 3.66, "transverse_sound_speed_km_per_s": 1.78, "mean_sound_speed_km_per_s": 2.0, "debye_temperature_K": 228, "minimum_lattice_thermal_conductivity_W_per_m_K": 0.59}, "structure": {"cell": {"a": 5.49, "b": 5.653, "c": 9.247}, "sites": [["Zr", "4c", 0.25, 0, 0.1181], ["O", "4d", 0.1539, 0.25, 0.25], ["F", "8e", 0.0732, 0.173, 0.9324]], "relaxed_in": "r²SCAN", "starting_structure": "a calculated one from the Alexandria database"}, "ground_state": {"method": "r²SCAN", "program": "dft", "energy_above_hull_meV_per_atom": 123, "magnetic_order": "none"}, "notes_on_the_results": {"notes": ["The crystal is so anisotropic that its polycrystal's bulk modulus, and what follows from that, is only a rough guide.", "The remaining notes are on the crystal's structure and ground state.", "Another structure of this formula, one from OQMD in space group Pca2_1, lies 78 meV per atom below the crystal."]}, "run_times": {"this_property": ["r²SCAN relaxation in a fixed cell for the elastic constants, 7 runs (16 atoms, 64 k-points): from 10 s (3 steps) to 24 s (5 steps) on 16 vCPUs (Intel Xeon), summing to 2.2 min."]}}